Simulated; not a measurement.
{"formula": "Ag2RhF8", "space_group": "C2/m", "property": "altermagnetism and spin splitting", "method": {"name": "r²SCAN", "program": "dft", "known_error": "Its classing of a given order agreed with a second analysis for all 137 antiferromagnets in our tests, so it is as sure as the calculated order and structure."}, "notes": ["In the calculated order, spins are parallel out to 3.30 Å, and opposed in all of the Ag–Ag pairs at 3.43 Å and in none of the Ag–Rh pairs at 3.59 Å. The real crystal's pattern can be another.", "The remaining notes are on the crystal's structure and ground state.", "r²SCAN can choose the wrong magnetic order, or give one to a crystal that really has none."], "caution": "The crystal's structure or ground state is in some doubt; see the notes after the results.", "structure": {"cell": {"a": 9.084, "b": 7.367, "c": 4.537, "beta": 85.44}, "sites": [["Ag", "4i", 0.3629, 0, 0.2609], ["Rh", "2a", 0, 0, 0], ["F", "4i", 0.1331, 0, 0.311], ["F", "4i", 0.4067, 0, 0.7509], ["F", "8j", 0.1215, 0.1823, 0.8142]], "relaxed_in": "r²SCAN", "starting_structure": "a calculated one from the Alexandria database"}, "values": {"is_altermagnet": false, "largest_spin_moment_within_a_sphere_μB": 0.68}, "ground_state": {"method": "r²SCAN", "program": "dft", "energy_above_hull_meV_per_atom": 43, "magnetic_order": "antiferromagnetic"}, "notes_on_the_results": {"notes": ["It isn't an altermagnet, since a translation takes one spin's atoms to the other's, which makes the two spins' bands the same at every k-point. None of the orders that were searched is one.", "The remaining notes are on the crystal's structure and ground state.", "Without a U, the gap in r²SCAN of a compound with moments on an open d shell can be several times too narrow.", "The ground state leaves out spin–orbit coupling, which is strong on Rh, and can change or remove the moments, and with them the order and any gap."]}}